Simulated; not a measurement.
{"material": "amorphous Ga₀.₈Zr₀.₂O₁.₆ on GaN", "family": "amorphous insulators on GaN and silicon carbide", "design": {"channel": "GaN", "host": "Ga", "guest": "Zr", "share": 0.2, "nitrogen": 0}, "what": "one periodic stack of amorphous Ga₀.₈Zr₀.₂O₁.₆ and GaN(0001), with two interfaces", "formula": "Ga156Zr9H18N120O81", "method": "Quenched from the melt with the learned potential PET-MAD, and partly relaxed in r²SCAN with the channel's inner planes held. The barriers use this stack's line-up, HSE06 edges for the channel, and dielectric-dependent PBE0 edges for the vibrating glass. The channel is two mirrored halves, whose backs are capped with hydrogen and face each other across a gap.", "check_against_measurements": {"summary": "Barriers for holes were compared with 18 photoemission values from three groups, mostly of simple oxides on GaN. A change of insulator within one group's values was 0.63 eV off, against 1.03 eV for predicting no change, but among the metal oxides alone it was hardly better than predicting no change. Barriers for electrons failed the same check (1.6 eV off, no better than no change), and oxynitrides, the interface's own dipole and the other properties are unchecked.", "properties": {"barrier for holes": {"bar": "missed, with an error in a change of 0.63 eV, where 0.5 was allowed and predicting no change gives 1.03", "least_change_taken_as_resolved": "0.65 eV"}}, "failed": {"barrier for electrons": "an error in a change of 1.63 eV, against a bar of 0.50 and 1.60 for predicting no change"}}, "known_limit": "Against 12 measured cases on GaN and SiC, ten of this method's conduction edges were within about 0.8 eV, as often high as low. MgO's was about 3 eV too low, and that of an oxide of Al and Ti 1.5 eV too high. So a change in the barrier for electrons between insulators was no better than predicting none.", "caveats": ["By our own rule, a cell is partly crystallised if its cations' strongest Bragg peak is over half a perfect crystal's. Glassy ones have 0.15 to 0.4 of it, and some lie between.", "The hybrid's gaps of these glasses can miss those of real films by about 2 eV either way. Silica's is 9.9 eV against a measured 8.9 (Afanas'ev and Stesmans, 2000), and MgO's barriers on GaN are 2.3 eV for holes and 0.1 for electrons, against a measured 1.2 and 2.8 (Supardan and colleagues, 2019)."], "against_photoemission": "This very pair wasn't compared. In the check's Ga₂O₃ on GaN, the insulator's conduction edge over the channel's valence edge is 0.38 eV below one group's measured value, and the barrier for holes is within 0.1 eV of one group's measured value. This design may miss by another amount.", "quench_ps": 14.7, "partly_crystallised": false, "strongest_bragg_peak_of_the_cations": 0.296, "barriers_ev": {"electrons": 0.855, "holes": 1.117}, "r2scan_gap_at_one_k_point_ev": 2.312, "largest_force_left_ev_angstrom": 0.121, "structure_from_learned_potential": {"lattice_angstrom": [[9.567, 5.524, 0.0], [-9.567, 5.524, 0.0], [0.0, 0.0, 45.86]], "sites_fractional": [["Ga", 0.0003, 0.4938, 0.6086], ["Ga", 0.1636, 0.8305, 0.6132], ["Ga", 0.9958, 0.9932, 0.6112], ["Ga", 0.1669, 0.3245, 0.6097], ["Ga", 0.3332, 0.6597, 0.6161], ["Ga", 0.3305, 0.159, 0.6112], ["Ga", 0.4995, 0.491, 0.6111], ["Ga", 0.6655, 0.8334, 0.6108], ["Ga", 0.4925, 0.9881, 0.6131], ["Ga", 0.6653, 0.3265, 0.6084], ["Ga", 0.8332, 0.6632, 0.611], ["Ga", 0.8305, 0.1617, 0.6103], ["N", 0.1692, 0.665, 0.5998], ["N", 0.3301, 0.9929, 0.5979], ["N", 0.1644, 0.1567, 0.5972], ["N", 0.3333, 0.4959, 0.5987], ["N", 0.4943, 0.824, 0.598], ["N", 0.4968, 0.3243, 0.5963], ["N", 0.666, 0.6642, 0.5988], ["N", 0.8329, 0.9969, 0.5967], ["N", 0.6603, 0.1555, 0.5978], ["N", 0.8324, 0.4965, 0.5967], ["N", 0.9986, 0.8283, 0.5975], ["N", 0.9999, 0.327, 0.5963], ["Ga", 0.1688, 0.6679, 0.5561], ["Ga", 0.3332, 0.9991, 0.5555], ["Ga", 0.1665, 0.1649, 0.5548], ["Ga", 0.3336, 0.5008, 0.5557], ["Ga", 0.4986, 0.8319, 0.5557], ["Ga", 0.4989, 0.332, 0.5544], ["Ga", 0.6667, 0.6667, 0.5555], ["Ga", 0.8335, 0.9996, 0.5547], ["Ga", 0.6652, 0.164, 0.555], ["Ga", 0.8333, 0.5001, 0.5544], ["Ga", 0.0006, 0.833, 0.5551], ["Ga", 0.9999, 0.3321, 0.5543], ["N", 0.0, 0.5, 0.5412], ["N", 0.1667, 0.8333, 0.5412], ["N", 0.0, 0.0, 0.5412], ["N", 0.1667, 0.3333, 0.5412], ["N", 0.3333, 0.6667, 0.5412], ["N", 0.3333, 0.1667, 0.5412], ["N", 0.5, 0.5, 0.5412], ["N", 0.6667, 0.8333, 0.5412], ["N", 0.5, 0.0, 0.5412], ["N", 0.6667, 0.3333, 0.5412], ["N", 0.8333, 0.6667, 0.5412], ["N", 0.8333, 0.1667, 0.5412], ["Ga", 0.0, 0.5, 0.4985], ["Ga", 0.1667, 0.8333, 0.4985], ["Ga", 0.0, 0.0, 0.4985], ["Ga", 0.1667, 0.3333, 0.4985], ["Ga", 0.3333, 0.6667, 0.4985], ["Ga", 0.3333, 0.1667, 0.4985], ["Ga", 0.5, 0.5, 0.4985], ["Ga", 0.6667, 0.8333, 0.4985], ["Ga", 0.5, 0.0, 0.4985], ["Ga", 0.6667, 0.3333, 0.4985], ["Ga", 0.8333, 0.6667, 0.4985], ["Ga", 0.8333, 0.1667, 0.4985], ["N", 0.1667, 0.6667, 0.4846], ["N", 0.3333, 1.0, 0.4846], ["N", 0.1667, 0.1667, 0.4846], ["N", 0.3333, 0.5, 0.4846], ["N", 0.5, 0.8333, 0.4846], ["N", 0.5, 0.3333, 0.4846], ["N", 0.6667, 0.6667, 0.4846], ["N", 0.8333, 1.0, 0.4846], ["N", 0.6667, 0.1667, 0.4846], ["N", 0.8333, 0.5, 0.4846], ["N", 0.0, 0.8333, 0.4846], ["N", 1.0, 0.3333, 0.4846], ["Ga", 0.1667, 0.6667, 0.4419], ["Ga", 0.3333, 1.0, 0.4419], ["Ga", 0.1667, 0.1667, 0.4419], ["Ga", 0.3333, 0.5, 0.4419], ["Ga", 0.5, 0.8333, 0.4419], ["Ga", 0.5, 0.3333, 0.4419], ["Ga", 0.6667, 0.6667, 0.4419], ["Ga", 0.8333, 1.0, 0.4419], ["Ga", 0.6667, 0.1667, 0.4419], ["Ga", 0.8333, 0.5, 0.4419], ["Ga", 0.0, 0.8333, 0.4419], ["Ga", 1.0, 0.3333, 0.4419], ["N", 0.0, 0.5, 0.428], ["N", 0.1667, 0.8333, 0.428], ["N", 0.0, 0.0, 0.428], ["N", 0.1667, 0.3333, 0.428], ["N", 0.3333, 0.6667, 0.428], ["N", 0.3333, 0.1667, 0.428], ["N", 0.5, 0.5, 0.428], ["N", 0.6667, 0.8333, 0.428], ["N", 0.5, 0.0, 0.428], ["N", 0.6667, 0.3333, 0.428], ["N", 0.8333, 0.6667, 0.428], ["N", 0.8333, 0.1667, 0.428], ["Ga", 0.0, 0.5, 0.3853], ["Ga", 0.1667, 0.8333, 0.3853], ["Ga", 0.0, 0.0, 0.3853], ["Ga", 0.1667, 0.3333, 0.3853], ["Ga", 0.3333, 0.6667, 0.3853], ["Ga", 0.3333, 0.1667, 0.3853], ["Ga", 0.5, 0.5, 0.3853], ["Ga", 0.6667, 0.8333, 0.3853], ["Ga", 0.5, 0.0, 0.3853], ["Ga", 0.6667, 0.3333, 0.3853], ["Ga", 0.8333, 0.6667, 0.3853], ["Ga", 0.8333, 0.1667, 0.3853], ["N", 0.1667, 0.6667, 0.3713], ["N", 0.3333, 1.0, 0.3713], ["N", 0.1667, 0.1667, 0.3713], ["N", 0.3333, 0.5, 0.3713], ["N", 0.5, 0.8333, 0.3713], ["N", 0.5, 0.3333, 0.3713], ["N", 0.6667, 0.6667, 0.3713], ["N", 0.8333, 1.0, 0.3713], ["N", 0.6667, 0.1667, 0.3713], ["N", 0.8333, 0.5, 0.3713], ["N", 0.0, 0.8333, 0.3713], ["N", 1.0, 0.3333, 0.3713], ["H", 0.3333, 1.0, 0.3491], ["H", 0.1667, 0.1667, 0.3491], ["H", 0.3333, 0.5, 0.3491], ["H", 0.5, 0.8333, 0.3491], ["H", 0.6667, 0.6667, 0.3491], ["H", 0.6667, 0.1667, 0.3491], ["H", 0.8333, 0.5, 0.3491], ["H", 0.0, 0.8333, 0.3491], ["H", 1.0, 0.3333, 0.3491], ["Ga", 0.9995, 0.5, 0.0], ["Ga", 0.166, 0.836, 0.9989], ["Ga", 0.0014, 0.0049, 0.9992], ["Ga", 0.173, 0.3406, 0.9988], ["Ga", 0.3367, 0.6745, 0.0016], ["Ga", 0.3295, 0.1687, 0.9985], ["Ga", 0.5039, 0.506, 0.0015], ["Ga", 0.6724, 0.8396, 0.0016], ["Ga", 0.5012, 0.0046, 0.9984], ["Ga", 0.6657, 0.3353, 0.0013], ["Ga", 0.8388, 0.6678, 0.0011], ["Ga", 0.8376, 0.1711, 0.9985], ["N", 0.1658, 0.6694, 0.0137], ["N", 0.333, 0.0026, 0.0131], ["N", 0.1671, 0.1706, 0.0136], ["N", 0.3384, 0.5081, 0.0148], ["N", 0.5053, 0.8413, 0.0139], ["N", 0.4971, 0.3347, 0.0135], ["N", 0.6723, 0.6713, 0.0146], ["N", 0.8377, 0.0071, 0.0142], ["N", 0.6688, 0.1677, 0.0134], ["N", 0.8328, 0.5, 0.015], ["N", 0.0023, 0.8382, 0.0137], ["N", 0.0032, 0.3356, 0.0134], ["Ga", 0.1662, 0.6671, 0.0564], ["Ga", 0.3334, 0.0004, 0.0558], ["Ga", 0.167, 0.1674, 0.056], ["Ga", 0.3335, 0.5006, 0.0568], ["Ga", 0.5009, 0.8349, 0.0565], ["Ga", 0.4991, 0.3329, 0.0564], ["Ga", 0.6676, 0.6672, 0.0569], ["Ga", 0.8347, 0.0018, 0.0565], ["Ga", 0.6672, 0.166, 0.0561], ["Ga", 0.8333, 0.4999, 0.057], ["Ga", 0.0008, 0.8345, 0.0563], ["Ga", 0.0005, 0.3332, 0.056], ["N", 0.0, 0.5, 0.0706], ["N", 0.1667, 0.8333, 0.0706], ["N", 0.0, 0.0, 0.0706], ["N", 0.1667, 0.3333, 0.0706], ["N", 0.3333, 0.6667, 0.0706], ["N", 0.3333, 0.1667, 0.0706], ["N", 0.5, 0.5, 0.0706], ["N", 0.6667, 0.8333, 0.0706], ["N", 0.5, 0.0, 0.0706], ["N", 0.6667, 0.3333, 0.0706], ["N", 0.8333, 0.6667, 0.0706], ["N", 0.8333, 0.1667, 0.0706], ["Ga", 0.0, 0.5, 0.1133], ["Ga", 0.1667, 0.8333, 0.1133], ["Ga", 0.0, 0.0, 0.1133], ["Ga", 0.1667, 0.3333, 0.1133], ["Ga", 0.3333, 0.6667, 0.1133], ["Ga", 0.3333, 0.1667, 0.1133], ["Ga", 0.5, 0.5, 0.1133], ["Ga", 0.6667, 0.8333, 0.1133], ["Ga", 0.5, 0.0, 0.1133], ["Ga", 0.6667, 0.3333, 0.1133], ["Ga", 0.8333, 0.6667, 0.1133], ["Ga", 0.8333, 0.1667, 0.1133], ["N", 0.1667, 0.6667, 0.1272], ["N", 0.3333, 1.0, 0.1272], ["N", 0.1667, 0.1667, 0.1272], ["N", 0.3333, 0.5, 0.1272], ["N", 0.5, 0.8333, 0.1272], ["N", 0.5, 0.3333, 0.1272], ["N", 0.6667, 0.6667, 0.1272], ["N", 0.8333, 1.0, 0.1272], ["N", 0.6667, 0.1667, 0.1272], ["N", 0.8333, 0.5, 0.1272], ["N", 0.0, 0.8333, 0.1272], ["N", 1.0, 0.3333, 0.1272], ["Ga", 0.1667, 0.6667, 0.1699], ["Ga", 0.3333, 1.0, 0.1699], ["Ga", 0.1667, 0.1667, 0.1699], ["Ga", 0.3333, 0.5, 0.1699], ["Ga", 0.5, 0.8333, 0.1699], ["Ga", 0.5, 0.3333, 0.1699], ["Ga", 0.6667, 0.6667, 0.1699], ["Ga", 0.8333, 1.0, 0.1699], ["Ga", 0.6667, 0.1667, 0.1699], ["Ga", 0.8333, 0.5, 0.1699], ["Ga", 0.0, 0.8333, 0.1699], ["Ga", 1.0, 0.3333, 0.1699], ["N", 0.0, 0.5, 0.1839], ["N", 0.1667, 0.8333, 0.1839], ["N", 0.0, 0.0, 0.1839], ["N", 0.1667, 0.3333, 0.1839], ["N", 0.3333, 0.6667, 0.1839], ["N", 0.3333, 0.1667, 0.1839], ["N", 0.5, 0.5, 0.1839], ["N", 0.6667, 0.8333, 0.1839], ["N", 0.5, 0.0, 0.1839], ["N", 0.6667, 0.3333, 0.1839], ["N", 0.8333, 0.6667, 0.1839], ["N", 0.8333, 0.1667, 0.1839], ["Ga", 0.0, 0.5, 0.2265], ["Ga", 0.1667, 0.8333, 0.2265], ["Ga", 0.0, 0.0, 0.2265], ["Ga", 0.1667, 0.3333, 0.2265], ["Ga", 0.3333, 0.6667, 0.2265], ["Ga", 0.3333, 0.1667, 0.2265], ["Ga", 0.5, 0.5, 0.2265], ["Ga", 0.6667, 0.8333, 0.2265], ["Ga", 0.5, 0.0, 0.2265], ["Ga", 0.6667, 0.3333, 0.2265], ["Ga", 0.8333, 0.6667, 0.2265], ["Ga", 0.8333, 0.1667, 0.2265], ["N", 0.1667, 0.6667, 0.2405], ["N", 0.3333, 1.0, 0.2405], ["N", 0.1667, 0.1667, 0.2405], ["N", 0.3333, 0.5, 0.2405], ["N", 0.5, 0.8333, 0.2405], ["N", 0.5, 0.3333, 0.2405], ["N", 0.6667, 0.6667, 0.2405], ["N", 0.8333, 1.0, 0.2405], ["N", 0.6667, 0.1667, 0.2405], ["N", 0.8333, 0.5, 0.2405], ["N", 0.0, 0.8333, 0.2405], ["N", 1.0, 0.3333, 0.2405], ["H", 0.3333, 1.0, 0.2627], ["H", 0.1667, 0.1667, 0.2627], ["H", 0.3333, 0.5, 0.2627], ["H", 0.5, 0.8333, 0.2627], ["H", 0.6667, 0.6667, 0.2627], ["H", 0.6667, 0.1667, 0.2627], ["H", 0.8333, 0.5, 0.2627], ["H", 0.0, 0.8333, 0.2627], ["H", 1.0, 0.3333, 0.2627], ["Ga", 0.4305, 0.1989, 0.7263], ["O", 0.2085, 0.9055, 0.7095], ["Ga", 0.0431, 0.1821, 0.883], ["O", 0.1038, 0.5759, 0.7941], ["O", 0.5488, 0.3921, 0.7021], ["O", 0.5806, 0.6964, 0.6935], ["Ga", 0.8376, 0.0095, 0.6699], ["Ga", 0.8995, 0.1768, 0.8294], ["O", 0.148, 0.0478, 0.7953], ["O", 0.4737, 0.0007, 0.9579], ["O", 0.8386, 0.1724, 0.957], ["O", 0.8409, 0.1641, 0.6507], ["O", 0.8545, 0.0281, 0.8068], ["O", 0.699, 0.7269, 0.9088], ["O", 0.8834, 0.5933, 0.8135], ["Ga", 0.2862, 0.7026, 0.7993], ["O", 0.4097, 0.2184, 0.8425], ["O", 0.33, 0.0838, 0.7572], ["Ga", 0.321, 0.9801, 0.6751], ["O", 0.3601, 0.4521, 0.8592], ["O", 0.0092, 0.8112, 0.9116], ["Ga", 0.7127, 0.469, 0.7307], ["O", 0.0733, 0.7977, 0.7607], ["O", 0.3547, 0.6574, 0.6567], ["O", 0.3218, 0.0056, 0.9138], ["O", 0.4011, 0.6253, 0.8032], ["O", 0.3945, 0.5916, 0.9099], ["Ga", 0.0016, 0.3166, 0.6659], ["Zr", 0.3615, 0.1871, 0.7964], ["Ga", 0.9841, 0.6469, 0.9353], ["O", 0.6433, 0.0555, 0.7555], ["Ga", 0.8387, 0.4857, 0.6637], ["O", 0.5233, 0.3324, 0.8986], ["O", 0.8385, 0.6607, 0.9604], ["Zr", 0.318, 0.8285, 0.933], ["Ga", 0.0033, 0.0142, 0.82], ["O", 0.979, 0.4622, 0.6483], ["O", 0.2431, 0.161, 0.7139], ["Ga", 0.7043, 0.101, 0.8883], ["O", 0.6812, 0.3304, 0.649], ["O", 0.6504, 0.3107, 0.9615], ["O", 0.9966, 0.1618, 0.6931], ["Ga", 0.5534, 0.7648, 0.8991], ["Zr", 0.1127, 0.9903, 0.7439], ["O", 0.3213, 0.8269, 0.8283], ["O", 0.6692, 0.8811, 0.6497], ["O", 0.6766, 0.954, 0.9113], ["O", 0.9762, 0.0449, 0.7501], ["O", 0.5192, 0.4517, 0.6489], ["O", 0.7512, 0.963, 0.7069], ["O", 0.8588, 0.6552, 0.6518], ["Ga", 0.3698, 0.3019, 0.8742], ["O", 0.738, 0.3649, 0.8537], ["O", 0.0725, 0.1813, 0.8426], ["O", 0.3379, 0.1533, 0.652], ["O", 0.1418, 0.2912, 0.6489], ["Ga", 0.7934, 0.6734, 0.8319], ["O", 0.7094, 0.848, 0.9618], ["Ga", 0.1903, 0.2402, 0.6856], ["O", 0.8458, 0.4847, 0.9149], ["Ga", 0.8322, 0.0095, 0.939], ["Ga", 0.8159, 0.3345, 0.9416], ["O", 0.9196, 0.8343, 0.7088], ["O", 0.0685, 0.5148, 0.8556], ["Zr", 0.1905, 0.5343, 0.888], ["O", 0.522, 0.5429, 0.961], ["O", 0.8675, 0.1751, 0.869], ["Ga", 0.873, 0.807, 0.8872], ["O", 0.9171, 0.856, 0.8457], ["Zr", 0.5082, 0.5789, 0.7709], ["O", 0.3506, 0.6915, 0.9612], ["O", 0.2137, 0.3685, 0.9605], ["O", 0.3171, 0.4259, 0.6915], ["O", 0.9669, 0.4892, 0.9608], ["O", 0.9565, 0.956, 0.6512], ["O", 0.3634, 0.5574, 0.7429], ["O", 0.1509, 0.8562, 0.6537], ["O", 0.0796, 0.4271, 0.6976], ["O", 0.447, 0.9436, 0.6525], ["O", 0.6823, 0.6072, 0.7428], ["Ga", 0.7142, 0.4464, 0.8873], ["O", 0.212, 0.1727, 0.8952], ["Ga", 0.9207, 0.4623, 0.8323], ["Zr", 0.4879, 0.1761, 0.9333], ["O", 0.6228, 0.7881, 0.7539], ["Ga", 0.508, 0.8231, 0.6718], ["Ga", 0.5761, 0.2112, 0.8409], ["O", 0.5741, 0.0595, 0.8585], ["Ga", 0.4486, 0.8698, 0.8551], ["O", 0.8855, 0.2695, 0.7407], ["Ga", 0.3529, 0.5287, 0.9472], ["Ga", 0.2251, 0.8034, 0.7391], ["Ga", 0.5048, 0.5167, 0.6843], ["Ga", 0.6944, 0.6823, 0.9473], ["O", 0.4762, 0.1288, 0.6943], ["O", 0.8613, 0.4782, 0.7572], ["O", 0.1509, 0.8251, 0.9578], ["O", 0.4176, 0.3681, 0.7802], ["Ga", 0.8885, 0.1139, 0.7289], ["O", 0.4006, 0.8163, 0.8939], ["O", 0.6032, 0.2928, 0.7465], ["Zr", 0.7221, 0.2382, 0.7715], ["O", 0.3193, 0.1556, 0.9576], ["O", 0.9469, 0.0097, 0.9049], ["O", 0.6786, 0.2122, 0.9135], ["Zr", 0.2862, 0.5832, 0.7066], ["Ga", 0.9708, 0.4525, 0.7262], ["Ga", 0.5257, 0.8769, 0.7452], ["O", 0.7764, 0.6194, 0.8701], ["O", 0.3579, 0.8192, 0.7653], ["Ga", 0.5151, 0.2789, 0.668], ["O", 0.1423, 0.62, 0.7288], ["O", 0.1449, 0.6484, 0.9165], ["Ga", 0.4801, 0.6008, 0.8371], ["O", 0.6263, 0.6152, 0.8141], ["O", 0.5567, 0.1898, 0.8013], ["O", 0.8429, 0.4803, 0.7028], ["O", 0.0019, 0.0184, 0.9588], ["O", 0.0967, 0.3489, 0.9018], ["Ga", 0.9841, 0.8236, 0.6725], ["Zr", 0.1398, 0.0157, 0.9274], ["Ga", 0.9865, 0.6295, 0.7796], ["O", 0.425, 0.8136, 0.7088], ["O", 0.8588, 0.2994, 0.8097], ["O", 0.548, 0.7683, 0.8578], ["Ga", 0.7291, 0.7812, 0.7216]]}, "structure_after_r2scan": {"lattice_angstrom": [[9.567, 5.524, 0.0], [-9.567, 5.524, 0.0], [0.0, 0.0, 45.86]], "sites_fractional": [["Ga", 0.0005, 0.4956, 0.6091], ["Ga", 0.1643, 0.8319, 0.6132], ["Ga", 0.9971, 0.9953, 0.6118], ["Ga", 0.1667, 0.326, 0.611], ["Ga", 0.3348, 0.6619, 0.6163], ["Ga", 0.3322, 0.1602, 0.6112], ["Ga", 0.4997, 0.4919, 0.6115], ["Ga", 0.6667, 0.8353, 0.6111], ["Ga", 0.4929, 0.9898, 0.6133], ["Ga", 0.6662, 0.3284, 0.609], ["Ga", 0.8339, 0.6651, 0.6115], ["Ga", 0.831, 0.1632, 0.6106], ["N", 0.1699, 0.6662, 0.5999], ["N", 0.3306, 0.9935, 0.5977], ["N", 0.1655, 0.1593, 0.5978], ["N", 0.3333, 0.4966, 0.5991], ["N", 0.4957, 0.8262, 0.5982], ["N", 0.4985, 0.3264, 0.5965], ["N", 0.6663, 0.6651, 0.5991], ["N", 0.8345, 0.9988, 0.5969], ["N", 0.6612, 0.1577, 0.598], ["N", 0.8329, 0.4984, 0.5969], ["N", 0.9989, 0.8302, 0.5977], ["N", 0.0005, 0.3288, 0.5967], ["Ga", 0.1689, 0.668, 0.5562], ["Ga", 0.3332, 0.9991, 0.5555], ["Ga", 0.1665, 0.1655, 0.5552], ["Ga", 0.3334, 0.5006, 0.556], ["Ga", 0.4987, 0.8322, 0.5558], ["Ga", 0.4993, 0.3323, 0.5546], ["Ga", 0.6667, 0.6668, 0.5557], ["Ga", 0.8338, 0.9999, 0.5549], ["Ga", 0.6652, 0.1644, 0.5553], ["Ga", 0.8333, 0.5004, 0.5546], ["Ga", 0.0004, 0.8333, 0.5553], ["Ga", 0.0002, 0.3324, 0.5547], ["N", 0.0, 0.5, 0.5412], ["N", 0.1667, 0.8333, 0.5412], ["N", 0.0, 0.0, 0.5412], ["N", 0.1667, 0.3333, 0.5412], ["N", 0.3333, 0.6667, 0.5412], ["N", 0.3333, 0.1667, 0.5412], ["N", 0.5, 0.5, 0.5412], ["N", 0.6667, 0.8333, 0.5412], ["N", 0.5, 0.0, 0.5412], ["N", 0.6667, 0.3333, 0.5412], ["N", 0.8333, 0.6667, 0.5412], ["N", 0.8333, 0.1667, 0.5412], ["Ga", 0.0, 0.5, 0.4985], ["Ga", 0.1667, 0.8333, 0.4985], ["Ga", 0.0, 0.0, 0.4985], ["Ga", 0.1667, 0.3333, 0.4985], ["Ga", 0.3333, 0.6667, 0.4985], ["Ga", 0.3333, 0.1667, 0.4985], ["Ga", 0.5, 0.5, 0.4985], ["Ga", 0.6667, 0.8333, 0.4985], ["Ga", 0.5, 0.0, 0.4985], ["Ga", 0.6667, 0.3333, 0.4985], ["Ga", 0.8333, 0.6667, 0.4985], ["Ga", 0.8333, 0.1667, 0.4985], ["N", 0.1667, 0.6667, 0.4846], ["N", 0.3333, 1.0, 0.4846], ["N", 0.1667, 0.1667, 0.4846], ["N", 0.3333, 0.5, 0.4846], ["N", 0.5, 0.8333, 0.4846], ["N", 0.5, 0.3333, 0.4846], ["N", 0.6667, 0.6667, 0.4846], ["N", 0.8333, 1.0, 0.4846], ["N", 0.6667, 0.1667, 0.4846], ["N", 0.8333, 0.5, 0.4846], ["N", 0.0, 0.8333, 0.4846], ["N", 1.0, 0.3333, 0.4846], ["Ga", 0.1667, 0.6667, 0.4419], ["Ga", 0.3333, 1.0, 0.4419], ["Ga", 0.1667, 0.1667, 0.4419], ["Ga", 0.3333, 0.5, 0.4419], ["Ga", 0.5, 0.8333, 0.4419], ["Ga", 0.5, 0.3333, 0.4419], ["Ga", 0.6667, 0.6667, 0.4419], ["Ga", 0.8333, 1.0, 0.4419], ["Ga", 0.6667, 0.1667, 0.4419], ["Ga", 0.8333, 0.5, 0.4419], ["Ga", 0.0, 0.8333, 0.4419], ["Ga", 1.0, 0.3333, 0.4419], ["N", 0.0, 0.5, 0.428], ["N", 0.1667, 0.8333, 0.428], ["N", 0.0, 0.0, 0.428], ["N", 0.1667, 0.3333, 0.428], ["N", 0.3333, 0.6667, 0.428], ["N", 0.3333, 0.1667, 0.428], ["N", 0.5, 0.5, 0.428], ["N", 0.6667, 0.8333, 0.428], ["N", 0.5, 0.0, 0.428], ["N", 0.6667, 0.3333, 0.428], ["N", 0.8333, 0.6667, 0.428], ["N", 0.8333, 0.1667, 0.428], ["Ga", 0.0, 0.5, 0.3853], ["Ga", 0.1667, 0.8333, 0.3853], ["Ga", 0.0, 0.0, 0.3853], ["Ga", 0.1667, 0.3333, 0.3853], ["Ga", 0.3333, 0.6667, 0.3853], ["Ga", 0.3333, 0.1667, 0.3853], ["Ga", 0.5, 0.5, 0.3853], ["Ga", 0.6667, 0.8333, 0.3853], ["Ga", 0.5, 0.0, 0.3853], ["Ga", 0.6667, 0.3333, 0.3853], ["Ga", 0.8333, 0.6667, 0.3853], ["Ga", 0.8333, 0.1667, 0.3853], ["N", 0.1667, 0.6667, 0.3713], ["N", 0.3333, 1.0, 0.3713], ["N", 0.1667, 0.1667, 0.3713], ["N", 0.3333, 0.5, 0.3713], ["N", 0.5, 0.8333, 0.3713], ["N", 0.5, 0.3333, 0.3713], ["N", 0.6667, 0.6667, 0.3713], ["N", 0.8333, 1.0, 0.3713], ["N", 0.6667, 0.1667, 0.3713], ["N", 0.8333, 0.5, 0.3713], ["N", 0.0, 0.8333, 0.3713], ["N", 1.0, 0.3333, 0.3713], ["H", 0.3333, 1.0, 0.3491], ["H", 0.1667, 0.1667, 0.3491], ["H", 0.3333, 0.5, 0.3491], ["H", 0.5, 0.8333, 0.3491], ["H", 0.6667, 0.6667, 0.3491], ["H", 0.6667, 0.1667, 0.3491], ["H", 0.8333, 0.5, 0.3491], ["H", 0.0, 0.8333, 0.3491], ["H", 1.0, 0.3333, 0.3491], ["Ga", 0.9985, 0.5007, 0.9999], ["Ga", 0.165, 0.8366, 0.9992], ["Ga", 0.001, 0.0061, 0.9995], ["Ga", 0.1719, 0.3412, 0.9988], ["Ga", 0.3357, 0.6752, 0.0015], ["Ga", 0.329, 0.1694, 0.9989], ["Ga", 0.5029, 0.5069, 0.0016], ["Ga", 0.6716, 0.8409, 0.0018], ["Ga", 0.4999, 0.0054, 0.9984], ["Ga", 0.6649, 0.336, 0.0015], ["Ga", 0.8376, 0.6688, 0.0012], ["Ga", 0.8363, 0.1719, 0.9985], ["N", 0.1649, 0.6699, 0.0136], ["N", 0.3323, 0.0033, 0.0133], ["N", 0.1669, 0.1719, 0.0137], ["N", 0.3376, 0.5089, 0.0148], ["N", 0.5043, 0.842, 0.0139], ["N", 0.4967, 0.3358, 0.0136], ["N", 0.6716, 0.6723, 0.0146], ["N", 0.8373, 0.0083, 0.0143], ["N", 0.6679, 0.1684, 0.0135], ["N", 0.8322, 0.5011, 0.015], ["N", 0.0015, 0.8391, 0.0138], ["N", 0.0023, 0.3364, 0.0133], ["Ga", 0.1659, 0.667, 0.0564], ["Ga", 0.3332, 0.0004, 0.0559], ["Ga", 0.1669, 0.1676, 0.0561], ["Ga", 0.3334, 0.5007, 0.0568], ["Ga", 0.5007, 0.8351, 0.0565], ["Ga", 0.4989, 0.3331, 0.0565], ["Ga", 0.6675, 0.6673, 0.057], ["Ga", 0.8347, 0.002, 0.0566], ["Ga", 0.667, 0.166, 0.0561], ["Ga", 0.8333, 0.5001, 0.057], ["Ga", 0.0006, 0.8346, 0.0564], ["Ga", 0.0003, 0.3334, 0.056], ["N", 0.0, 0.5, 0.0706], ["N", 0.1667, 0.8333, 0.0706], ["N", 0.0, 0.0, 0.0706], ["N", 0.1667, 0.3333, 0.0706], ["N", 0.3333, 0.6667, 0.0706], ["N", 0.3333, 0.1667, 0.0706], ["N", 0.5, 0.5, 0.0706], ["N", 0.6667, 0.8333, 0.0706], ["N", 0.5, 0.0, 0.0706], ["N", 0.6667, 0.3333, 0.0706], ["N", 0.8333, 0.6667, 0.0706], ["N", 0.8333, 0.1667, 0.0706], ["Ga", 0.0, 0.5, 0.1133], ["Ga", 0.1667, 0.8333, 0.1133], ["Ga", 0.0, 0.0, 0.1133], ["Ga", 0.1667, 0.3333, 0.1133], ["Ga", 0.3333, 0.6667, 0.1133], ["Ga", 0.3333, 0.1667, 0.1133], ["Ga", 0.5, 0.5, 0.1133], ["Ga", 0.6667, 0.8333, 0.1133], ["Ga", 0.5, 0.0, 0.1133], ["Ga", 0.6667, 0.3333, 0.1133], ["Ga", 0.8333, 0.6667, 0.1133], ["Ga", 0.8333, 0.1667, 0.1133], ["N", 0.1667, 0.6667, 0.1272], ["N", 0.3333, 1.0, 0.1272], ["N", 0.1667, 0.1667, 0.1272], ["N", 0.3333, 0.5, 0.1272], ["N", 0.5, 0.8333, 0.1272], ["N", 0.5, 0.3333, 0.1272], ["N", 0.6667, 0.6667, 0.1272], ["N", 0.8333, 1.0, 0.1272], ["N", 0.6667, 0.1667, 0.1272], ["N", 0.8333, 0.5, 0.1272], ["N", 0.0, 0.8333, 0.1272], ["N", 1.0, 0.3333, 0.1272], ["Ga", 0.1667, 0.6667, 0.1699], ["Ga", 0.3333, 1.0, 0.1699], ["Ga", 0.1667, 0.1667, 0.1699], ["Ga", 0.3333, 0.5, 0.1699], ["Ga", 0.5, 0.8333, 0.1699], ["Ga", 0.5, 0.3333, 0.1699], ["Ga", 0.6667, 0.6667, 0.1699], ["Ga", 0.8333, 1.0, 0.1699], ["Ga", 0.6667, 0.1667, 0.1699], ["Ga", 0.8333, 0.5, 0.1699], ["Ga", 0.0, 0.8333, 0.1699], ["Ga", 1.0, 0.3333, 0.1699], ["N", 0.0, 0.5, 0.1839], ["N", 0.1667, 0.8333, 0.1839], ["N", 0.0, 0.0, 0.1839], ["N", 0.1667, 0.3333, 0.1839], ["N", 0.3333, 0.6667, 0.1839], ["N", 0.3333, 0.1667, 0.1839], ["N", 0.5, 0.5, 0.1839], ["N", 0.6667, 0.8333, 0.1839], ["N", 0.5, 0.0, 0.1839], ["N", 0.6667, 0.3333, 0.1839], ["N", 0.8333, 0.6667, 0.1839], ["N", 0.8333, 0.1667, 0.1839], ["Ga", 0.0, 0.5, 0.2265], ["Ga", 0.1667, 0.8333, 0.2265], ["Ga", 0.0, 0.0, 0.2265], ["Ga", 0.1667, 0.3333, 0.2265], ["Ga", 0.3333, 0.6667, 0.2265], ["Ga", 0.3333, 0.1667, 0.2265], ["Ga", 0.5, 0.5, 0.2265], ["Ga", 0.6667, 0.8333, 0.2265], ["Ga", 0.5, 0.0, 0.2265], ["Ga", 0.6667, 0.3333, 0.2265], ["Ga", 0.8333, 0.6667, 0.2265], ["Ga", 0.8333, 0.1667, 0.2265], ["N", 0.1667, 0.6667, 0.2405], ["N", 0.3333, 1.0, 0.2405], ["N", 0.1667, 0.1667, 0.2405], ["N", 0.3333, 0.5, 0.2405], ["N", 0.5, 0.8333, 0.2405], ["N", 0.5, 0.3333, 0.2405], ["N", 0.6667, 0.6667, 0.2405], ["N", 0.8333, 1.0, 0.2405], ["N", 0.6667, 0.1667, 0.2405], ["N", 0.8333, 0.5, 0.2405], ["N", 0.0, 0.8333, 0.2405], ["N", 1.0, 0.3333, 0.2405], ["H", 0.3333, 1.0, 0.2627], ["H", 0.1667, 0.1667, 0.2627], ["H", 0.3333, 0.5, 0.2627], ["H", 0.5, 0.8333, 0.2627], ["H", 0.6667, 0.6667, 0.2627], ["H", 0.6667, 0.1667, 0.2627], ["H", 0.8333, 0.5, 0.2627], ["H", 0.0, 0.8333, 0.2627], ["H", 1.0, 0.3333, 0.2627], ["Ga", 0.4283, 0.2045, 0.7266], ["O", 0.206, 0.91, 0.7091], ["Ga", 0.0403, 0.1848, 0.8834], ["O", 0.1162, 0.5865, 0.7911], ["O", 0.5456, 0.393, 0.7029], ["O", 0.5817, 0.6975, 0.6935], ["Ga", 0.8408, 0.016, 0.6707], ["Ga", 0.8998, 0.1827, 0.83], ["O", 0.1452, 0.055, 0.7952], ["O", 0.4698, 0.0013, 0.9581], ["O", 0.8358, 0.1734, 0.957], ["O", 0.8404, 0.1678, 0.6509], ["O", 0.8513, 0.0328, 0.8076], ["O", 0.6964, 0.7295, 0.909], ["O", 0.8903, 0.6004, 0.815], ["Ga", 0.2949, 0.714, 0.7979], ["O", 0.4073, 0.2228, 0.8421], ["O", 0.3267, 0.0857, 0.757], ["Ga", 0.3232, 0.9832, 0.6751], ["O", 0.3573, 0.4563, 0.8592], ["O", 0.005, 0.8132, 0.9121], ["Ga", 0.713, 0.4714, 0.7313], ["O", 0.0751, 0.8058, 0.7615], ["O", 0.3588, 0.6633, 0.6569], ["O", 0.3171, 0.0066, 0.9144], ["O", 0.4059, 0.6332, 0.803], ["O", 0.3918, 0.5936, 0.91], ["Ga", 0.9973, 0.3213, 0.6671], ["Zr", 0.3585, 0.1897, 0.7957], ["Ga", 0.9807, 0.6479, 0.9352], ["O", 0.6737, 0.0651, 0.7534], ["Ga", 0.8393, 0.4914, 0.6646], ["O", 0.5164, 0.3351, 0.8992], ["O", 0.836, 0.6626, 0.9605], ["Zr", 0.3139, 0.829, 0.9332], ["Ga", 0.0005, 0.0179, 0.8202], ["O", 0.9783, 0.4672, 0.6488], ["O", 0.2379, 0.1658, 0.7146], ["Ga", 0.7, 0.1022, 0.8884], ["O", 0.6819, 0.3364, 0.6497], ["O", 0.6467, 0.3109, 0.9617], ["O", 0.9865, 0.1685, 0.6952], ["Ga", 0.5504, 0.7667, 0.8994], ["Zr", 0.1042, 0.9929, 0.7435], ["O", 0.3196, 0.8293, 0.8281], ["O", 0.6738, 0.8844, 0.6498], ["O", 0.6739, 0.956, 0.9115], ["O", 0.9629, 0.0401, 0.7501], ["O", 0.5124, 0.4496, 0.6495], ["O", 0.7454, 0.9608, 0.7064], ["O", 0.8597, 0.6605, 0.6525], ["Ga", 0.3654, 0.3046, 0.874], ["O", 0.7289, 0.3658, 0.8546], ["O", 0.0707, 0.1841, 0.8431], ["O", 0.3439, 0.1508, 0.6514], ["O", 0.1391, 0.2964, 0.6504], ["Ga", 0.7936, 0.6766, 0.8321], ["O", 0.7083, 0.8497, 0.962], ["Ga", 0.1796, 0.2497, 0.6887], ["O", 0.8389, 0.4868, 0.9153], ["Ga", 0.8292, 0.0107, 0.9391], ["Ga", 0.8117, 0.3359, 0.9415], ["O", 0.9213, 0.8384, 0.7091], ["O", 0.0627, 0.5135, 0.8557], ["Zr", 0.1888, 0.5367, 0.8877], ["O", 0.5193, 0.5451, 0.9611], ["O", 0.8651, 0.1794, 0.8697], ["Ga", 0.8698, 0.8096, 0.8874], ["O", 0.9141, 0.8597, 0.8459], ["Zr", 0.5088, 0.5835, 0.7707], ["O", 0.3476, 0.6927, 0.9612], ["O", 0.209, 0.3706, 0.9604], ["O", 0.3156, 0.4322, 0.6931], ["O", 0.9633, 0.4898, 0.9607], ["O", 0.9625, 0.9642, 0.6522], ["O", 0.3643, 0.5687, 0.7433], ["O", 0.1527, 0.8574, 0.6536], ["O", 0.082, 0.4364, 0.6981], ["O", 0.4518, 0.9488, 0.6528], ["O", 0.6823, 0.6097, 0.743], ["Ga", 0.7058, 0.449, 0.8881], ["O", 0.2096, 0.1756, 0.8954], ["Ga", 0.908, 0.4606, 0.8349], ["Zr", 0.4835, 0.177, 0.9334], ["O", 0.6255, 0.7926, 0.754], ["Ga", 0.514, 0.8291, 0.6719], ["Ga", 0.5707, 0.2108, 0.8405], ["O", 0.57, 0.061, 0.8587], ["Ga", 0.445, 0.8711, 0.8553], ["O", 0.8968, 0.284, 0.7431], ["Ga", 0.3498, 0.5294, 0.947], ["Ga", 0.2292, 0.8161, 0.7397], ["Ga", 0.5014, 0.5173, 0.6847], ["Ga", 0.6919, 0.6837, 0.9473], ["O", 0.4746, 0.1317, 0.6952], ["O", 0.8612, 0.4851, 0.7586], ["O", 0.1478, 0.8245, 0.9582], ["O", 0.4179, 0.371, 0.779], ["Ga", 0.8637, 0.109, 0.7322], ["O", 0.3982, 0.8203, 0.8942], ["O", 0.6047, 0.2934, 0.7467], ["Zr", 0.7281, 0.248, 0.772], ["O", 0.3177, 0.1577, 0.9581], ["O", 0.9445, 0.0122, 0.9052], ["O", 0.6736, 0.2137, 0.9134], ["Zr", 0.289, 0.5939, 0.7068], ["Ga", 0.9771, 0.4632, 0.7275], ["Ga", 0.5347, 0.887, 0.7444], ["O", 0.7731, 0.6218, 0.8704], ["O", 0.3698, 0.8381, 0.7649], ["Ga", 0.5144, 0.2805, 0.6685], ["O", 0.1468, 0.6334, 0.7285], ["O", 0.1414, 0.6495, 0.9162], ["Ga", 0.4801, 0.6041, 0.837], ["O", 0.6258, 0.6146, 0.8144], ["O", 0.5559, 0.1898, 0.8008], ["O", 0.844, 0.4838, 0.7037], ["O", 0.0007, 0.0198, 0.9591], ["O", 0.097, 0.3528, 0.902], ["Ga", 0.9892, 0.8297, 0.6729], ["Zr", 0.1365, 0.018, 0.9275], ["Ga", 0.992, 0.6366, 0.7807], ["O", 0.4313, 0.8228, 0.7086], ["O", 0.8558, 0.3046, 0.8107], ["O", 0.5445, 0.7697, 0.8581], ["Ga", 0.73, 0.7837, 0.7215]]}, "definitions": "The barrier for holes is the channel's valence edge less the insulator's, and that for electrons is the insulator's conduction edge less the channel's. By our own rule, the glass's valence edge passes over one filled level for every 20 anions, which in oxides usually puts it 0.2 to 0.7 eV under the highest, and with nitrogen can put it further. Its conduction edge passes over up to as many empty levels that are spread over fewer than ten atoms.", "run_times": ["r²SCAN and HSE06 on the channel's crystal (4 atoms): 11 s on 16 vCPUs (Intel Xeon).", "melt, quench and vibrations of the glass with PET-MAD, 6 runs (117 atoms): 2,547 to 2,969 s each on 4 vCPUs (AMD EPYC).", "r²SCAN relaxation of the glass in the DFT code, 6 runs (117 atoms): 190 to 483 s each on 16 vCPUs (AMD EPYC, Intel Xeon).", "levels of the glass in the DFT code, once with HSE06 and twice with dielectric-dependent PBE0, 6 runs (117 atoms): 322 to 690 s each on 16 vCPUs (AMD EPYC, Intel Xeon).", "melt and quench of the insulator on the channel with PET-MAD, 10 runs (294 atoms): 1,564 to 2,361 s each on 16 vCPUs (AMD EPYC).", "r²SCAN relaxation of the stack in the DFT code, 10 runs (384 atoms): 300 to 1,093 s each on 16 vCPUs (AMD EPYC, Intel Xeon)."]}